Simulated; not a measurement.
{"formula": "BaMgGe2", "space_group": "Pnma", "property": "Bader charges", "method": {"name": "r²SCAN, with Bader's analysis of the density", "program": "our DFT code", "known_error": "In our tests on over 100 crystals, our DFT code's and VASP's mean charges of an element differed by 0.01 e in the median, and by about 0.3 e at most, in perchlorates, where our DFT code's match a calculation with all the electrons."}, "notes": ["Sites are numbered by element in the order of the structure's list, and are given only where an element's atoms differ by 0.05 e or more.", "A Bader charge is not an oxidation state: in a salt it's usually smaller, and in an alloy it also counts how the atoms share the space.", "Our own script averages the atoms' charges, and gives any maximum of the density on a bond between two like atoms of a non-metal or metalloid to those atoms.", "Electrons between the atoms, as in an electride, count as an atom's unless the density has a maximum there."], "values": {"mean_charges_e": {"Ba": 1.18, "Mg": 1.5, "Ge": -1.34}, "charges_of_unlike_sites_e": {"Ge1": -1.26, "Ge2": -1.41}, "mean_basin_volumes_Å3": {"Ba": 28.2, "Mg": 8.0, "Ge": 33.7}}, "structure": {"cell": {"a": 8.381, "b": 4.243, "c": 11.646}, "sites": [["Ba", "4c", 0.1179, 0.25, 0.1271], ["Mg", "4c", 0.0166, 0.25, 0.6231], ["Ge", "4c", 0.1908, 0.25, 0.8261], ["Ge", "4c", 0.1963, 0.25, 0.4266]], "relaxed_in": "r²SCAN", "starting_structure": "a calculated one from the Alexandria database"}, "ground_state": {"method": "r²SCAN", "program": "our DFT code", "energy_above_hull_meV_per_atom": 49, "magnetic_order": "none"}, "run_times": {"this_property": ["Our DFT code, r²SCAN single point with Bader charges (16 atoms, 216 k-points): 18 s on 16 vCPUs (AMD EPYC)."]}}